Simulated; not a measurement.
{"reaction": "W(NtBu)2(NMe2)2 + H2 → W(NtBu)2H(NMe2) + HNMe2", "what": "Exchange of NMe2 in bis(tert-butylimido)bis(dimethylamido)tungsten (BTBMW) with H2, in the gas", "ligands": {"NtBu": "tert-butylimido", "NMe2": "dimethylamido"}, "about": "Each species is calculated as one uncharged molecule in vacuum, in its lowest form found, whatever its form in a real solid, liquid or vapour. Molecules are chosen to fill series, and some have never been made.", "series": ["Exchange of NMe2 in W(NtBu)2(NMe2)2 with a co-reactant, in the gas"], "method": {"program": "The DFT code, in Gaussian basis sets, with all electrons and scalar relativity (X2C).", "structures": "Shapes, conformers and spins were searched with the learned potential OrbMol-v2. The lowest few of each spin were then relaxed in PBE0-D3(BJ), which also gave the harmonic vibrations. That used x2c-TZVPPall on C and H, and the energies' basis on other atoms.", "energies": "Single points on those structures, each with a search for lower electronic states, in x2c-TZVPPall (quadruple zeta from K on) with added diffuse functions, and with no counterpoise correction. Open shells are unrestricted, and so is a singlet where that lowers it. Each species has the spin that is lowest in ωB97M-V, which is the main method. ωB97M(2) is a double hybrid.", "thermal_terms": "An ideal gas at 1 bar, of rigid rotors with PBE0-D3(BJ)'s unscaled harmonic vibrations. The entropy of modes under about 100 cm⁻¹ is damped by Grimme's formula. Only one conformer counts, so entropies and free energies of floppy molecules are rough. All the methods share these terms, and the spin–orbit shift.", "charges_and_bond_orders": "Intrinsic charges and spin populations come from the DFT code's own form of intrinsic atomic orbitals, and bond orders are Wiberg–Mayer indices in similar orbitals.", "spin_orbit_coupling": "Its shift is that of self-consistent two-component PBE0, in a triple-zeta basis with spin–orbit core potentials on heavy atoms. A light degenerate radical has its first-order lowering instead, and a free F, Cl or Br atom has its hydride's shift plus that lowering (an atom's from the DFT code's built-in PBE atom)."}, "check_against_measurements": "This reaction counts as unchecked, as the check had too few cases like it. On 30 measured exchange enthalpies (nearly all the mean, per ligand, of replacing all of a centre's halides, methyls or hydrides with HF or water), ωB97M-V is off by a mean of 5 kJ/mol (11%), and passes the marks that were set beforehand.", "check_of_the_search": "Of 139 random reactions that were searched again, with 2.5 times the effort and other random starts, 0 of 263 species and 2 of 32 saddles came out over 4 kJ/mol lower. The largest fall in a barrier was 41 kJ/mol (13%). The reaction enthalpies moved by a mean of 0.1 kJ/mol (0.04%). That leaves out 1 whose repeat hadn't ended.", "products_less_reactants": {"enthalpy_at_298_K_kJ_per_mol": {"ωB97M-V": 48.7, "PBE0-D3(BJ)": 53.6, "r²SCAN-D4": 62.0, "ωB97M(2)": 55.3}, "agreement": "The 4 values agree on its sign. They span 13 kJ/mol, or 27% of ωB97M-V's.", "its_parts_kJ_per_mol": {"ωB97M-V electronic energy": 34.5, "spin–orbit shift": -0.3, "PBE0-D3(BJ) zero-point energy": 22.3, "heating to 298 K": -7.8}, "PBE0-D3(BJ)_entropy_at_298_K_J_per_mol_K": 53, "ωB97M-V_Gibbs_energy_at_1_bar_kJ_per_mol": {"298 K": 33, "500 K": 21, "700 K": 10}, "D3(BJ)_dispersion's_part_of_PBE0's_value_kJ_per_mol": 18.7}, "barrier": {"path": "One step, in the reactant's spin, in which one molecule of the co-reactant binds to the centre, and passes a hydrogen to the leaving ligand's donor atom. No other mechanism was searched, and one may be faster.", "search": "It's the lowest found in 48 tries with the learned potential OrbMol-v2, refined in PBE0-D3(BJ). Only the potential's own saddle, which lies close by, was followed downhill to both sides.", "check_against_measurements": "This kind of step is unchecked, as the check had no such case. A check on 9 measured activation energies (of β-hydride elimination from alkyls of B, Al and Ga, and of the decay of SiH4, Si2H6 and GeH4) missed its marks, as only 5 gave a saddle in PBE0. With ωB97M-V added for such saddles, 9 of the same cases give one, and ωB97M-V is off by a mean of 10 kJ/mol (6.3%), and most on Si2H6, whose saddle lies under its products. Its changes between like molecules are 83% off, and too few are clear for a verdict.", "from_the_separate_reactants_to_the_saddle_without_tunnelling": {"enthalpy_at_298_K_kJ_per_mol": {"ωB97M-V": 136.9, "PBE0-D3(BJ)": 120.2, "r²SCAN-D4": 121.2, "ωB97M(2)": 132.4}, "agreement": "The 4 values agree on its sign. They span 17 kJ/mol, or 12% of ωB97M-V's.", "its_parts_kJ_per_mol": {"ωB97M-V electronic energy": 134.1, "spin–orbit shift": 0.5, "PBE0-D3(BJ) zero-point energy": 9.9, "heating to 298 K": -7.5}, "PBE0-D3(BJ)_entropy_at_298_K_J_per_mol_K": -120, "ωB97M-V_Gibbs_energy_at_1_bar_kJ_per_mol": {"298 K": 173, "500 K": 198, "700 K": 224}, "D3(BJ)_dispersion's_part_of_PBE0's_value_kJ_per_mol": -10.3}, "saddle_in_PBE0-D3(BJ)": {"imaginary_wavenumber_cm⁻¹": 1148, "breaking": [{"bond": "H–H", "length_Å": 0.96, "order": 0.48}, {"bond": "W–N", "length_Å": 2.161, "order": 0.49}], "forming": [{"bond": "N–H", "length_Å": 1.406, "order": 0.31}, {"bond": "W–H", "length_Å": 2.01, "order": 0.22}], "moving_hydrogen's_intrinsic_charge_e": 0.17, "centre's_intrinsic_charge_e": 1.41, "atoms_Å": "W 0.000 0.000 0.000; C 1.766 2.099 2.650; C 2.424 1.188 1.614; C 3.391 0.227 2.305; C 3.173 2.025 0.579; N 1.410 0.421 0.958; H 1.212 1.507 3.379; H 1.066 2.780 2.164; H 2.520 2.687 3.177; H 3.860 -0.433 1.573; H 4.176 0.778 2.827; H 2.858 -0.389 3.031; H 2.486 2.709 0.079; H 3.621 1.379 -0.178; H 3.965 2.610 1.053; C -0.813 3.624 -0.552; C -0.947 2.531 -1.611; C -2.371 2.516 -2.167; C 0.053 2.772 -2.741; N -0.675 1.256 -1.023; H -1.497 3.434 0.276; H 0.203 3.642 -0.157; H -1.040 4.604 -0.977; H -2.479 1.727 -2.913; H -3.088 2.330 -1.365; H -2.614 3.472 -2.635; H 1.072 2.765 -2.350; H -0.133 3.736 -3.220; H -0.028 1.988 -3.495; C 1.864 -2.131 -1.050; N 0.724 -1.283 -1.296; C 0.170 -1.496 -2.611; H 2.627 -1.989 -1.829; H 2.310 -1.902 -0.084; H 1.586 -3.194 -1.057; H 0.940 -1.355 -3.382; H -0.642 -0.796 -2.802; H -0.221 -2.516 -2.724; C -0.823 -2.523 1.575; N -1.395 -1.417 0.845; C -2.515 -1.795 0.017; H -0.061 -2.161 2.269; H -0.350 -3.262 0.913; H -1.593 -3.044 2.158; H -2.978 -0.905 -0.417; H -3.275 -2.322 0.607; H -2.220 -2.456 -0.811; H -1.101 0.763 1.498; H -1.414 -0.143 1.437"}}, "rates": {"method": "Transition-state theory for this one path, with no tunnelling or recrossing, for a free precursor molecule in 100 Pa of the co-reactant. It's capped where the step or its reverse would outrun the collisions of hard spheres 5 Å across. It's the forward rate alone, in the high-pressure limit, so a small molecule at a reactor's pressure can be far slower, and a surface far faster. The rates aren't checked against measurements, and an error of 10 kJ/mol changes one 8-fold at 300 °C. The methods share their entropies, whose error can be tenfold too, and isn't in the spread.", "200 °C": {"log10_of_the_rate_per_s": {"ωB97M-V": -11.5, "PBE0-D3(BJ)": -9.6, "r²SCAN-D4": -9.7, "ωB97M(2)": -11.0}, "spread_across_methods_in_powers_of_ten": 1.8, "in_ωB97M-V": {"set_by": "the saddle", "ΔH_kJ_per_mol": 134, "log10_of_the_prefactor_of_exp(−ΔH/RT)_per_s": 3.3}}, "300 °C": {"log10_of_the_rate_per_s": {"ωB97M-V": -8.8, "PBE0-D3(BJ)": -7.3, "r²SCAN-D4": -7.4, "ωB97M(2)": -8.4}, "spread_across_methods_in_powers_of_ten": 1.5, "in_ωB97M-V": {"set_by": "the saddle", "ΔH_kJ_per_mol": 133, "log10_of_the_prefactor_of_exp(−ΔH/RT)_per_s": 3.3}}, "400 °C": {"log10_of_the_rate_per_s": {"ωB97M-V": -6.9, "PBE0-D3(BJ)": -5.7, "r²SCAN-D4": -5.7, "ωB97M(2)": -6.6}, "spread_across_methods_in_powers_of_ten": 1.3, "in_ωB97M-V": {"set_by": "the saddle", "ΔH_kJ_per_mol": 132, "log10_of_the_prefactor_of_exp(−ΔH/RT)_per_s": 3.3}}}, "species": [{"species": "W(NtBu)2(NMe2)2", "name": "bis(tert-butylimido)bis(dimethylamido)tungsten (BTBMW)", "formula": "C12H30N4W", "spin": "singlet", "starts_relaxed": {"by the learned potential": 48, "by DFT, until clearly higher": 2}, "in_PBE0-D3(BJ)": {"bonds_to_the_centre": [{"ligand": "NtBu", "count": 2, "distances_Å": {"W–N": 1.756}, "bond_order": 1.8, "relaxed_force_constant_N_per_m": 722, "ligand's_intrinsic_charge_e": -0.45}, {"ligand": "NMe2", "count": 2, "distances_Å": {"W–N": 1.961}, "bond_order": 0.89, "relaxed_force_constant_N_per_m": 376, "ligand's_intrinsic_charge_e": -0.29}], "angles_degrees": {"N–W–N": [107, 112, 116]}, "centre's_charge_e": {"intrinsic": 1.49, "Bader": 2.55}, "dipole_moment_D": 0.4, "highest_filled_level_eV": -5.62, "orbital_gap_eV": 5.31, "zero_point_energy_kJ_per_mol": 1094.8, "entropy_at_298_K_J_per_mol_K": 695, "strongest_harmonic_infrared_bands_[cm⁻¹,km/mol]": [[1008, 240], [1304, 482], [2980, 506], [3046, 164], [3129, 189]], "atoms_Å": "W 0.000 0.000 0.000; C 1.493 2.528 2.375; C 2.167 1.233 1.928; C 2.555 0.401 3.151; C 3.411 1.552 1.100; N 1.265 0.466 1.126; H 0.586 2.307 2.940; H 1.217 3.128 1.507; H 2.163 3.117 3.006; H 3.024 -0.534 2.841; H 3.257 0.948 3.785; H 1.669 0.161 3.742; H 3.137 2.134 0.218; H 3.892 0.632 0.765; H 4.131 2.126 1.688; C -0.203 3.460 -1.581; C -1.376 2.621 -1.078; C -2.001 3.277 0.153; C -2.425 2.484 -2.182; N -0.910 1.314 -0.729; H 0.555 3.554 -0.801; H 0.259 2.984 -2.448; H -0.535 4.460 -1.868; H -2.827 2.670 0.525; H -1.260 3.369 0.948; H -2.381 4.272 -0.090; H -1.991 2.006 -3.062; H -2.809 3.464 -2.475; H -3.261 1.874 -1.837; C 2.085 -1.734 -1.318; N 0.862 -0.980 -1.463; C 0.359 -1.026 -2.816; H 2.856 -1.365 -2.009; H 2.470 -1.651 -0.302; H 1.926 -2.798 -1.539; H 1.110 -0.649 -3.525; H -0.539 -0.420 -2.914; H 0.114 -2.055 -3.115; C -0.930 -1.903 2.150; N -1.274 -1.114 0.990; C -2.674 -1.231 0.655; H 0.119 -1.769 2.410; H -1.106 -2.972 1.970; H -1.540 -1.610 3.016; H -2.921 -0.597 -0.194; H -3.305 -0.933 1.504; H -2.937 -2.267 0.399"}}, {"species": "H2", "name": "hydrogen", "formula": "H2", "smiles": "[H][H]", "spin": "singlet"}, {"species": "W(NtBu)2H(NMe2)", "name": "bis(tert-butylimido)(dimethylamido)hydridotungsten", "formula": "C10H25N3W", "spin": "singlet", "starts_relaxed": {"by the learned potential": 40, "by DFT, until clearly higher": 2}, "in_PBE0-D3(BJ)": {"bonds_to_the_centre": [{"ligand": "NtBu", "count": 2, "distances_Å": {"W–N": 1.751}, "bond_order": 1.84, "relaxed_force_constant_N_per_m": 735, "ligand's_intrinsic_charge_e": -0.42}, {"ligand": "H", "count": 1, "distances_Å": {"W–H": 1.721}, "bond_order": 0.78, "relaxed_force_constant_N_per_m": 221, "ligand's_intrinsic_charge_e": -0.26}, {"ligand": "NMe2", "count": 1, "distances_Å": {"W–N": 1.945}, "bond_order": 0.98, "relaxed_force_constant_N_per_m": 390, "ligand's_intrinsic_charge_e": -0.22}], "angles_degrees": {"H–W–N": [102, 109], "N–W–N": [113, 116]}, "centre's_charge_e": {"intrinsic": 1.32, "Bader": 2.35}, "dipole_moment_D": 2.11, "highest_filled_level_eV": -6.69, "orbital_gap_eV": 5.93, "zero_point_energy_kJ_per_mol": 900.4, "entropy_at_298_K_J_per_mol_K": 607, "strongest_harmonic_infrared_bands_[cm⁻¹,km/mol]": [[1013, 140], [1303, 475], [3002, 179], [3048, 164], [3134, 214]], "atoms_Å": "W 0.000 0.000 0.000; C -3.483 -1.265 -0.986; C -2.673 -0.152 -1.649; C -2.202 -0.597 -3.032; C -3.525 1.111 -1.770; N -1.536 0.143 -0.829; H -2.878 -2.167 -0.886; H -3.809 -0.957 0.009; H -4.367 -1.502 -1.583; H -1.589 -1.496 -2.951; H -1.600 0.185 -3.495; H -3.054 -0.813 -3.681; H -3.864 1.436 -0.785; H -4.401 0.927 -2.396; H -2.943 1.919 -2.215; C 0.000 -3.684 -0.788; C 1.245 -2.803 -0.706; C 1.889 -2.680 -2.086; C 2.242 -3.401 0.286; N 0.875 -1.495 -0.254; H -0.713 -3.264 -1.498; H 0.264 -4.692 -1.113; H -0.485 -3.749 0.188; H 1.181 -2.250 -2.795; H 2.763 -2.029 -2.039; H 2.202 -3.660 -2.452; H 3.125 -2.765 0.364; H 2.558 -4.396 -0.035; H 1.789 -3.484 1.276; H 0.979 1.140 -0.840; C -1.171 1.309 2.436; N -0.103 0.507 1.875; C 0.767 -0.024 2.905; H -1.827 1.679 1.651; H -0.759 2.168 2.978; H -1.769 0.722 3.146; H 0.199 -0.630 3.622; H 1.244 0.792 3.460; H 1.547 -0.645 2.466"}}, {"species": "HNMe2", "name": "dimethylamine", "formula": "C2H7N", "smiles": "CNC", "spin": "singlet"}], "run_times": ["search over shapes, conformers and spins, with the learned potential OrbMol-v2, 4 runs (2 to 47 atoms): 10 to 889 s each on 4 vCPUs (AMD EPYC, Intel Xeon).", "PBE0-D3(BJ) relaxations and vibrations, in the DFT code (47 atoms): 489 s on 32 vCPUs (AMD EPYC).", "single points in four functionals, with PBE0's charges and bond orders, in the DFT code, 2 runs (47 to 49 atoms): 166 to 310 s each on 32 vCPUs (AMD EPYC).", "PBE0-D3(BJ) relaxations and vibrations, in the DFT code, 2 runs (2 to 10 atoms): 3 to 17 s each on 4 vCPUs (AMD EPYC).", "single points in four functionals, with PBE0's charges and bond orders, in the DFT code, 2 runs (2 to 10 atoms): 10 to 28 s each on 4 vCPUs (AMD EPYC).", "PBE0-D3(BJ) relaxations and vibrations, in the DFT code (39 atoms): 508 s on 16 vCPUs (AMD EPYC).", "single points in four functionals, with PBE0's charges and bond orders, in the DFT code (39 atoms): 202 s on 16 vCPUs (AMD EPYC).", "PBE0 single points without and with spin–orbit coupling, in the DFT code, 3 runs (39 to 49 atoms): 21 to 55 s each on 16 vCPUs (AMD EPYC).", "PBE0 single points without and with spin–orbit coupling, in the DFT code, 2 runs (2 to 10 atoms): 3 to 4 s each on 4 vCPUs (AMD EPYC).", "search for the saddle point, with the learned potential OrbMol-v2 (49 atoms): 3,374 s on 4 vCPUs (AMD EPYC).", "PBE0-D3(BJ) saddle search and vibrations, in the DFT code (49 atoms): 564 s on 32 vCPUs (AMD EPYC)."]}